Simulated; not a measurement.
{"step": "CH3F* → CH3* + F*", "face": "NiAl(100)", "about": "Part of a network of reactions for the thermal atomic layer deposition of NiAl on itself. The slab was cut from the crystal at rev-vdW-DF2's lattice (a = 2.881 Å), and is 8.6 Å thick, with its lowest 57% of atoms held and Al outermost. In rev-vdW-DF2 its surface energy is 26% above that of the lowest face that was tried, (110), at chemical potentials midway between those of the film's equilibria with its two neighbouring solids. In rev-vdW-DF2's tests of this slab with Cl, CO and an adatom, a finer k-mesh than the energies' moved an energy of adsorption by up to 0.02 eV (1.4%), a wider cell (where the site was the same) by 0.007 eV (0.4%), and more held layers by 0.03 eV (1.9%), where the percentages are of those energies' mean size.", "method": "Plane-wave PAW DFT in our DFT code. rev-vdW-DF2 made the structures and vibrations, from starts that learned potentials proposed, and r²SCAN+rVV10, optB88-vdW and RPBE are single points on those structures. optB88-vdW is close kin to rev-vdW-DF2, so their agreement shows little, and RPBE has no dispersion, so it binds large fragments too weakly. A star marks what is adsorbed. Each fragment is alone in its cell on a clean face, where a film that grows is crowded and rough. Energies are electronic, with no zero-point energy unless they say so. The slab is Al48Ni36, with its lowest 48 atoms held, in a cell of 1.00 nm² by 25 Å, with a dipole correction. Its k-mesh is 2×2 shifted for structures and 3×3 shifted for energies, which are extrapolated from a Gaussian smearing of 0.2 eV. Each energy had a search for lower electronic states. rev-vdW-DF2's also tested for a magnet, and the other methods have spin only where it found one. Wavenumbers are with the slab held still, so by the reduced mass the stretch of a bond to one of its atoms is too low, by up to about half where that atom is much the lighter. Reactants and products are each at their lowest found, and apart, from runs that aren't among those timed here. Free molecules and solids were relaxed in rev-vdW-DF2 too, in cells and meshes of their own, and each method has one cutoff for them and the slab. Atoms count as bonded within 1.22 times the sum of their covalent radii plus 0.1 Å, and hollows of different stacking aren't told apart.", "search": "The learned potential PET-MAD began 18 scans and 40 guesses with the bonds half made, and refined the lowest, which it also tried at 24 other places. Another learned potential climbed from 32 copies of the lowest tops. DFT tried 3 of the lowest paths, and a lower one may exist. Moves between sites and conformers are taken to be faster than the step. One calculator jumped between all these structures, which is the likely cause of any warning on its trajectory's energy.", "known_errors": ["Against 15 barriers of small molecules on Ru, Rh, Ir and NiAl, derived from measurements (three are those of functionals that match molecular beams, one of them RPBE), the mean absolute error was 0.41 eV (46% of the mean size) in rev-vdW-DF2, 0.50 (55%) in r²SCAN+rVV10, 0.35 (39%) in optB88-vdW and 0.16 (18%) in RPBE. On average rev-vdW-DF2 put the 7 from the gas 0.56 eV (77%) too low, the 5 splittings on the surface 0.29 eV (31%) too low and the 3 recombinations 0.28 eV (22%) too high. In rev-vdW-DF2, 29 differences between them of over 0.2 eV (0.87 on average) were 58% off, and 86% had the right sign. So rev-vdW-DF2 missed our pass mark (0.2 eV and 25%, with differences under 50% off and 85% right in sign). RPBE met it. Trends between faces are barely tested. No measured case had a halogen, a precursor or a large ligand, or was on Mo or a silicide.", "A random 162 steps were searched again on PET-MAD alone, about three times as hard and from another seed. In rev-vdW-DF2 its top was over 0.1 eV lower (about 14% of a typical barrier) in 24, and that much higher in 11. Only 10 of the lower ones were converged saddles that lead to the products, and those were at most 0.5 eV lower.", "As a test of the program alone, VASP made r²SCAN+rVV10 single points on the same structures for 1099 steps of smaller fragments without spin. Its barriers differed from our DFT code's by a mean 0.004 eV (0.6% of their mean size), and by at most 0.03."], "outcome": "The top is a saddle that was converged on DFT's forces, with a negative curvature along its mode. DFT relaxations from its two sides gave the structures before and after it. Those could stop at 0.05 eV/Å, so either may be a shelf and no true minimum.", "top_above_the_reactants_eV": {"rev-vdW-DF2": 0.26, "r²SCAN+rVV10": 0.26, "optB88-vdW": 0.21, "RPBE": 0.26, "range": "0.05 eV, 20% of their mean size (0.05 eV without RPBE)"}, "top_above_the_free_molecule_eV": {"rev-vdW-DF2": -0.14, "r²SCAN+rVV10": -0.26, "optB88-vdW": -0.23, "RPBE": 0.26, "range": "0.52 eV, 234% of their mean size (0.12 eV without RPBE)", "signs": "differ, but only by RPBE's"}, "reaction_energy_eV": {"rev-vdW-DF2": -3.1, "r²SCAN+rVV10": -3.24, "optB88-vdW": -3.21, "RPBE": -3.06, "range": "0.18 eV, 6% of their mean size (0.14 eV without RPBE)", "signs": "agree"}, "rates": {"about": "By transition-state theory, at kT/h over the highest in free energy of the top and the two sides, with no tunnelling, diffusion or count of equivalent paths. Where two fragments meet, a constant is per site, and is to be multiplied by both coverages. The adsorbate's atoms vibrate harmonically on a rigid slab, with imaginary modes and those under 50 cm⁻¹ raised to that, which understates the entropy of what is loosely bound.", "°C": [200, 300, 400], "forward": {"rev-vdW-DF2_zero_point_change_to_the_top_eV": -0.1, "rev-vdW-DF2_prefactor_over_the_top_at_300_°C_per_s": "9.6e+12", "log10_rate_constant_per_s": {"rev-vdW-DF2": [11.2, 11.6, 11.9], "r²SCAN+rVV10": [11.2, 11.6, 11.9], "optB88-vdW": [11.8, 12.1, 12.3], "RPBE": [11.2, 11.6, 11.8], "range": [0.6, 0.5, 0.5], "range_without_RPBE": [0.6, 0.5, 0.4]}}, "backward": {"rev-vdW-DF2_zero_point_change_to_the_top_eV": -0.01, "rev-vdW-DF2_prefactor_over_the_top_at_300_°C_per_s": "1.4e+13", "log10_rate_constant_per_s": {"rev-vdW-DF2": [-22.6, -16.3, -11.9], "r²SCAN+rVV10": [-24.1, -17.5, -12.9], "optB88-vdW": [-23.2, -16.8, -12.3], "RPBE": [-22.2, -16.0, -11.7], "range": [1.9, 1.5, 1.2], "range_without_RPBE": [1.5, 1.2, 1.0]}}, "from_the_gas": {"about": "Of an ideal gas that is trapped at every collision, and then either leaves or takes this step, on 15 sites a nm².", "collisions_per_site_and_s_at_10_Pa": [14000.0, 13000.0, 12000.0], "log10_chance_per_collision": {"rev-vdW-DF2": [-0.3, -0.4, -0.4], "r²SCAN+rVV10": [0.0, 0.0, -0.1], "optB88-vdW": [0.0, -0.1, -0.1], "RPBE": [-4.2, -3.6, -3.2], "range": [4.2, 3.6, 3.1], "range_without_RPBE": [0.3, 0.4, 0.3]}}}, "in_rev-vdW-DF2": {"apart": {"CH3F*": "F to 1 Al", "CH3*": "C to 1 Al", "F*": "F to 1 Al"}, "along_the_path": {"before": {"eV_against_the_top_on_the_structures_mesh": -0.28, "parting_C1–F5_Å": 1.46, "bonded": "F to 1 Al"}, "top": {"eV_against_the_top_on_the_structures_mesh": 0.0, "parting_C1–F5_Å": 1.82, "bonded": "F to 1 Al"}, "after": {"eV_against_the_top_on_the_structures_mesh": -3.26, "parting_C1–F5_Å": 3.26, "bonded": "C to 1 Al; F to 1 Al"}}, "at_the_top": {"bonds_to_the_slab_Å": {"F5–Al(s)": [1.82]}, "own_bonds_Å": {"C1–H2": 1.09, "C1–H3": 1.09, "C1–H4": 1.09}, "bader_charge_e": -0.49, "bader_charges_e": {"C1": 0.11, "H2": 0.07, "H3": 0.06, "H4": 0.06, "F5": -0.79}, "work_function_eV": {"clean": 4.22, "with_it": 3.78}, "moment_of_the_cell_μB": 0.47, "largest_move_of_a_slab_atom_Å": 0.09, "wavenumbers_cm-1": "392i 36 69 88 96 132 337 723 738 1061 1371 1372 3012 3177 3191", "structure_Å": "C1 0.00 0.00 3.22; H2 0.58 -0.42 4.04; H3 0.05 1.08 3.06; H4 -0.92 -0.51 2.93; F5 1.12 -0.56 1.90; Al(s) 0.99 -0.49 0.09"}}, "notes": ["The top's structure and vibrations were found without spin. Its single point has spin, which lowers it by 0.03 eV in rev-vdW-DF2.", "No barrier was sought between the gas and its adsorbed state."], "doubts": ["Some of these results are doubtful; see the notes after them."], "notes_on_the_results": {"doubts": ["The top has a force of 0.55 eV/Å in the run that gave its energy.", "The top had the program's warning on its electronic state: unconfirmed state."]}, "run_times": ["a search for a fragment's poses with the learned potential PET-MAD (89 atoms): 340 s on 16 vCPUs (AMD EPYC).", "a search for a step's saddles with the learned potential PET-MAD (89 atoms): 1,611 s on 16 vCPUs (AMD EPYC).", "rev-vdW-DF2 search for a saddle and its ends in our DFT code, with the learned potential PET-MAD choosing the steps, 2 runs (89 atoms): 571 to 958 s each on 16 vCPUs (Intel Xeon).", "rev-vdW-DF2 relaxation of a slab in our DFT code (84 atoms): 53 s on 16 vCPUs (Intel Xeon).", "rev-vdW-DF2 single point on a slab in our DFT code, with a search for lower electronic states, 3 runs (84 to 89 atoms): 25 to 516 s each on 16 vCPUs (AMD EPYC, Intel Xeon).", "r²SCAN+rVV10 single point on a slab in our DFT code, with a search for lower electronic states, 2 runs (84 to 89 atoms): 214 to 5,214 s each on 16 vCPUs (Intel Xeon).", "optB88-vdW single point on a slab in our DFT code, with a search for lower electronic states, 2 runs (84 to 89 atoms): 37 to 210 s each on 16 vCPUs (AMD EPYC).", "RPBE single point on a slab in our DFT code, with a search for lower electronic states, 2 runs (84 to 89 atoms): 58 to 306 s each on 16 vCPUs (Intel Xeon).", "searches for saddles and their ends with a learned potential, and not DFT (89 atoms): 18 s on one shared H100.", "rev-vdW-DF2 force constants of an adsorbate by finite differences in our DFT code (89 atoms): 626 s on 16 vCPUs (AMD EPYC)."]}